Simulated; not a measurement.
{"formula": "Sc2TiRh3", "space_group": "Cmmm", "property": "relaxed structure and formation energy", "method": {"name": "r²SCAN", "program": "dft", "known_error": "On alloys and other crystals with few anions or none in our tests, it missed measured formation enthalpies by 0.05 eV per atom and volumes by 1.5% on average. Its competing phases and elements may have used any of our builds. Put on one zero, their energies agreed within 0.13 meV per atom in nine of ten, but about one magnetic run in fifty ended in another state."}, "notes": ["A learned potential took the relaxation's first steps, and DFT finished it. No distortion of lower symmetry was looked for, except any that an order of spins or orbitals brings, so the crystal may be unstable against one.", "The hull is built from a list of measured and predicted phases of these elements, in the same method. Most of those were relaxed by a learned potential and then loosely by DFT, which in a few left the potential's cell as it was.", "In our tests the cohesive energies of 22 transition metals missed by 0.4 eV per atom on average, and a compound carries its elements' errors in proportion.", "The states at the Fermi level are averaged over about 0.1 eV.", "A label such as Rh1 counts that element's sites, in the structure's order.", "The formation energy is relative to hcp Sc (ferromagnetic in r²SCAN, unlike the real metal; the moments lower that metal by about 40 meV per Sc atom), ω-Ti (lower in r²SCAN than its usual form) and fcc Rh.", "Our list of phases has no other structure of this formula, so none was compared."], "structure": {"cell": {"a": 4.525, "b": 13.527, "c": 3.132}, "sites": [["Sc", "4i", 0, 0.3335, 0], ["Ti", "2a", 0, 0, 0], ["Rh", "2c", 0.5, 0, 0.5], ["Rh", "4j", 0, 0.1577, 0.5]], "relaxed_in": "r²SCAN", "before_relaxation": {"source": "a calculated one from the Alexandria database", "space_group": "Cmmm", "cell": {"a": 4.56, "b": 13.653, "c": 3.133}, "sites": [["Sc", "4i", 0, 0.3333, 0], ["Ti", "2a", 0, 0, 0], ["Rh", "2c", 0.5, 0, 0.5], ["Rh", "4j", 0, 0.1578, 0.5]]}}, "values": {"formation_energy_eV_per_atom": -0.964, "energy_above_hull_meV_per_atom": 24, "cohesive_energy_eV_per_atom": 5.81, "band_gap_eV": 0.0, "states_at_fermi_level_per_eV_per_atom": 0.73, "unenhanced_sommerfeld_coefficient_mJ_per_K2_per_mol_of_atoms": 1.73, "density_g_per_cm3": 7.73, "volume_Å3_per_atom": 15.98, "magnetic_order": "none", "dimensions_of_bonding": 3, "is_polar": false, "nearest_neighbours_Å": {"Ti–Rh": 2.65, "Sc–Rh": 2.74}, "neighbours": {"Sc": "8 Rh (2 at 2.74, 4 at 2.75 and 2 at 2.85 Å), 4 Sc (2 at 3.13 and 2 at 3.20 Å) and 2 Ti at 3.19 Å", "Ti": "8 Rh (4 at 2.65 and 4 at 2.75 Å), 2 Ti at 3.13 Å and 4 Sc at 3.19 Å", "Rh1": "4 Sc at 2.74 Å, 4 Ti at 2.75 Å and 6 Rh (4 at 3.11 and 2 at 3.13 Å)", "Rh2": "2 Ti at 2.65 Å, 6 Sc (4 at 2.75 and 2 at 2.85 Å) and 4 Rh (2 at 3.11 and 2 at 3.13 Å)"}, "lowest_mixture_of_other_formulas": [{"formula": "ScRh", "space_group": "Pm-3m", "share_of_atoms": 0.667, "formation_energy_eV_per_atom": -1.075, "structure_is_from": "the Materials Project"}, {"formula": "TiRh", "space_group": "Cmcm", "share_of_atoms": 0.333, "formation_energy_eV_per_atom": -0.814, "structure_is_by_analogy": true}], "energy_above_that_mixture_meV_per_atom": 24}, "notes_on_the_results": {"notes": ["No lower state came from starting with parallel or opposed spins."]}, "run_times": {"relaxation_and_ground_state": ["The learned potential PET-MAD, first guess at the structure, which DFT may not use (6 atoms): 11 s on 4 vCPUs (AMD EPYC).", "r²SCAN single point, 10 runs: from 7 s (6 atoms, 336 k-points, light settings) to 24 s (12 atoms, 168 k-points, spin-polarised, light settings) on 4 vCPUs (AMD EPYC), summing to 2.2 min.", "r²SCAN single point, 2 runs (12 atoms, spin-polarised, light settings): 9 s (168 k-points) and 13 s (192 k-points) on 16 vCPUs (AMD EPYC).", "r²SCAN relaxation (6 atoms, 384 k-points, 6 steps): 16 s on 4 vCPUs (AMD EPYC).", "r²SCAN relaxation (6 atoms, 936 k-points, 5 steps): 13 s on 16 vCPUs (AMD EPYC).", "r²SCAN single point with band energies (6 atoms, 432 k-points, bands at 359 k-points): 7 s on 16 vCPUs (AMD EPYC).", "Together these used 22 vCPU-minutes."]}}